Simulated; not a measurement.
{"film": "hydrogenated amorphous silicon carbonitride (SiCN:H) with 21% H", "guest": "Pb", "method": "Plane-wave PAW DFT in our DFT code, at Γ, in fixed periodic cells with one added atom of the guest. Many starts were proposed by a learned potential, and r²SCAN found every structure here, with a cutoff of 330 eV, coarse grids and a held total spin. Energies are single points at those structures, with a free spin and the program's search for lower electronic states, in r²SCAN, r²SCAN+rVV10 and PBEsol at 570 eV, and in HSE06 and DD-PBE0 at 510 eV. (The cutoffs are smooth, and the program's warnings quote their upper ends, 10% higher.) Another method may prefer another site, spin or path than r²SCAN's. DD-PBE0 is PBE0 with 1/ε∞ of exact exchange, here 0.23. A full shell with a wide gap was tested for a magnetic state only in r²SCAN. There is no spin–orbit coupling, and no thermal or zero-point term. A cell's highest filled and lowest empty Kohn–Sham levels are given where they lie at the guest, shifted for its images, which can put them outside the gap.", "cells": "The film is modelled by 5 periodic cells, with no surface, which were chosen from 12 for a low energy and a wide gap. The learned potential PET-MAD-S 1.6 then relaxed each, with or without a brief anneal, and kept whichever of 60 or more local disturbances lowered it, and r²SCAN+rVV10 relaxed it to zero stress. This record uses 2 of them. Once relaxed, the first has one twofold N.", "check_against_measurements": "We found no measured energy of solution or charge level to check these against. Ten ions' bonds in silica, two silicate glasses and As₂Se₃ were a mean of 3.7% from those in X-ray absorption, and mostly too long, which missed our mark of 3%. The measured ions have compensating charges nearby, which these lack, and six are in a glass of another composition.", "known_errors": "Cells scatter by a median 0.14 eV, and in 10 trials another seed's first search moved the stablest energy by a mean of 0.15 eV (each about 6% of a typical one), and at worst by 0.65 eV. In cells four times as large, 9 energies at charge +1 moved by a mean of 0.02 eV (about 1%), 16 at +2 by 0.10 eV (2%), and 10 at higher charges by 0.25 eV (5%), and at worst by 0.53 eV. About a tenth of charged sites have a potential that is centred away from the guest, and can be further off. VASP's r²SCAN, at the same structures, differed from 21 energies of solution by a mean of 0.04 eV (1.5%). A search twice as hard found a site over 0.1 eV lower for 16 of 81 charges, and ended that much higher for 3. Real films have rarer and deeper sites, and other defects, than a few small cells do, and their density may differ.", "film_alone": {"atoms_in_a_cell": {"Si": 46, "N": 32, "C": 26, "H": 28}, "density_g_per_cm3": 2.51, "r²SCAN_permittivity_at_Γ_as_a_median_of_three_cells": {"static": 7.48, "optical": 4.29}, "gap_at_Γ_eV": {"r²SCAN": 3.16, "r²SCAN+rVV10": 3.14, "PBEsol": 2.68, "HSE06": 3.91, "DD-PBE0": 4.5}, "flaws_summed_over_these_cells": {"N with 2 bonds": 1, "C with 5 bonds": 1, "Si with 5 bonds": 1, "N with 4 bonds": 1}}, "definitions": "An energy of solution is that of moving one atom from its own crystal (fcc Pb, relaxed in each semilocal method on a dense mesh), or from the vacuum, to the lowest site found in a cell. Any electrons go to or from the middle of that method's gap. A real contact sets another Fermi level, and each eV higher adds the charge × 1 eV, so a negative energy needn't mean that the metal dissolves. A charge is the whole cell's, and needn't be the guest's oxidation state. Its images are corrected by Kumagai and Oba's scheme. Charges from 0 to +4 were tried. A learned potential relaxed over 100 starts in a cell, in its voids and its bonds, and at each charge r²SCAN relaxed the lowest few and some others. The guest replaces no atom, so a slow reaction with the film could end lower. A charge has values only if r²SCAN leaves no loose electron, hole or spin in the film in at least half of the cells, though the film's own bonds may take up or give a pair of electrons. A level under 0 or over the gap lies in a band. Two of the film's atoms count as bonded up to 0.33 Å over their covalent radii's sum, unless both are Si, Ge, B or P and they share two or more N, O or C neighbours. A bond is listed as broken or made only if their distance also changes by over 0.5 Å, and a metal's contacts with metals, Si or Ge aren't listed.", "stablest_charge_at_mid-gap": {"r²SCAN": "0", "r²SCAN+rVV10": "0", "PBEsol": "0", "HSE06": "0", "DD-PBE0": "0"}, "references'_moments_μB": {"the_free_atom": 2.0}, "mean_charge_levels_over_the_valence_edge_eV": {"r²SCAN": {"+4/+2": -0.08, "+2/0": 0.71}, "r²SCAN+rVV10": {"+4/+2": -0.06, "+2/0": 0.72}, "PBEsol": {"+4/+2": -0.05, "+2/0": 0.58}, "HSE06": {"+4/+2": 0.51, "+2/0": 1.22}, "DD-PBE0": {"+4/+2": 0.8, "+2/0": 1.52}}, "methods_agree_on": {"the_stablest_charge": true, "the_sign_from_its_crystal": true, "the_sign_from_the_free_atom": true}, "by_charge": {"+4": {"mean_from_its_crystal_eV": {"r²SCAN": 5.49, "r²SCAN+rVV10": 5.23, "PBEsol": 4.98}, "mean_from_the_free_atom_eV": {"r²SCAN": 2.68, "r²SCAN+rVV10": 2.13, "PBEsol": 1.63, "HSE06": 2.28, "DD-PBE0": 2.28}, "r²SCAN_lowest_sites": {"cell 1": {"charge_correction_in_that_eV": 2.92, "film's_bonds_changed": {"broken": {"Si–C": 2, "Si–H": 1}, "made": {"Si–N": 1, "Si–H": 1, "C–C": 1}}, "neighbours_Å": "H 2.37, N 2.43, N 2.62", "guest's_Bader_charge_e": 1.28, "cell's_moment_μB": 0}, "cell 2": {"from_its_crystal_eV": 6.16, "charge_correction_in_that_eV": 2.9, "film's_bonds_changed": {"broken": {"Si–H": 1, "Si–C": 1, "Si–N": 1}, "made": {"Si–C": 2, "Si–N": 1, "N–H": 1}}, "neighbours_Å": "N 2.18, N 2.40, N 2.59", "guest's_Bader_charge_e": 1.21, "cell's_moment_μB": 0, "lowest_empty_level": {"over_the_film's_valence_edge_eV": 0.95, "share_on_the_guest": 0.37}}}}}, "charges_with_no_value": {"+3": "In r²SCAN much of the spin lies in the film, away from the guest, in most or all of the cells."}, "doubts": ["Some of these results are doubtful; see the notes after them."], "notes_on_the_results": {"doubts": ["No lower charge than the stablest was tried.", "At charge 0 in cell 1, the guest binds to or undoes a flaw of the cell's own (C with 5 bonds), which may hold some of the charge, and may be rarer in a real film.", "At charge 0 in cell 1, the film ends 0.73 eV lower in r²SCAN once the guest is taken out again, and that gain isn't counted.", "At charge 0 in cell 2, the guest binds to or undoes a flaw of the cell's own (N with 4 bonds), which may hold some of the charge, and may be rarer in a real film.", "At charge +1 in cell 1, the guest binds to or undoes a flaw of the cell's own (C with 5 bonds), which may hold some of the charge, and may be rarer in a real film.", "At charge +1 in cell 1, the film ends 0.73 eV lower in r²SCAN once the guest is taken out again, and that gain isn't counted.", "At charge +1 in cell 2, the guest binds to or undoes a flaw of the cell's own (N with 4 bonds), which may hold some of the charge, and may be rarer in a real film.", "At charge +2 in cell 1, the guest binds to or undoes a flaw of the cell's own (C with 5 bonds), which may hold some of the charge, and may be rarer in a real film.", "At charge +2 in cell 1, the film ends 0.73 eV lower in r²SCAN once the guest is taken out again, and that gain isn't counted.", "At charge +4 in cell 1, the guest binds to or undoes a flaw of the cell's own (N with 2 bonds), which may hold some of the charge, and may be rarer in a real film.", "At charge +4 in cell 1, the film ends 1.04 eV lower in r²SCAN once the guest is taken out again, and that gain isn't counted.", "At charge +4, the cells' sites rank quite differently in PBEsol than in r²SCAN, so the mean there is probably too high, and its levels unsure."]}, "run_times": ["the guest's starting places, by geometry alone, 2 runs: 17 s each on 4 vCPUs (AMD EPYC 9755).", "relaxations with a learned potential, and not DFT, 20 runs (133 atoms): 5 to 45 s each on one shared H100.", "relaxations at each charge, in r²SCAN at the searches' cutoff, in our DFT code, 2 runs (133 atoms): 107 to 125 s each on one H100.", "single points in r²SCAN, then r²SCAN+rVV10, then PBEsol, with the search for lower states, in our DFT code, 10 runs (132 to 133 atoms): 62 to 333 s each on 8 vCPUs (AMD EPYC, AMD EPYC 9755).", "single points in HSE06, then DD-PBE0, with the search for lower states, in our DFT code, 2 runs (132 atoms): 12 s each on one H200.", "relaxations of the film with the guest taken out, in r²SCAN at the searches' cutoff, in our DFT code, 2 runs (132 atoms): 499 to 512 s each on 4 vCPUs (AMD EPYC 9755).", "single points in r²SCAN, with the search for lower states, in our DFT code, 2 runs (132 atoms): 108 to 146 s each on 8 vCPUs (AMD EPYC 9755).", "single points in HSE06, then DD-PBE0, with the search for lower states, in our DFT code, 8 runs (133 atoms): 17 to 39 s each on one H100.", "the free atom in r²SCAN, in our DFT code (1 atoms): 520 s on 8 vCPUs (AMD EPYC).", "the free atom in r²SCAN+rVV10, in our DFT code (1 atoms): 533 s on 8 vCPUs (AMD EPYC).", "the free atom in PBEsol, in our DFT code (1 atoms): 472 s on 8 vCPUs (AMD EPYC).", "the free atom in HSE06, in our DFT code (1 atoms): 110 s on 8 vCPUs (AMD EPYC).", "the free atom in DD-PBE0, in our DFT code (1 atoms): 139 s on 8 vCPUs (AMD EPYC 9755).", "the guest's own crystal, relaxed in r²SCAN, in our DFT code (1 atoms): 16 s on 8 vCPUs (AMD EPYC).", "the guest's own crystal, relaxed in r²SCAN+rVV10, in our DFT code (1 atoms): 16 s on 8 vCPUs (AMD EPYC).", "the guest's own crystal, relaxed in PBEsol, in our DFT code (1 atoms): 12 s on 8 vCPUs (AMD EPYC)."]}